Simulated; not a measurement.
{"material": "amorphous SiO₂/largely crystalline HfO₂ with an oxide layer of 75% Lu and 25% Ti", "family": "dipole layers between amorphous silica and largely crystalline hafnia", "design": {"dopant": "Lu", "codopant": "Ti", "share": 25}, "added_cations_1e14_per_cm2": {"Lu": 5.44, "Ti": 1.81}, "method": "Learned potentials made this structure. NEP89 quenched the two films, and PET-MAD relaxed them, and then, with every mass set to 25 u, melted the middle of the stack at 5000 K, held it at 3200 K for 4.5 ps, cooled it to 1400 K in 9 ps and then to 100 K, and relaxed it. r²SCAN at 500 eV (PAW, Γ point, dipole correction) then relaxed it for up to 12 steps, towards 0.12 eV/Å. Atoms tagged 0 stayed where the potentials put them, and those tagged 2 moved as one body. The undoped stacks' and crystalline oxides' values were calculated beforehand in the DFT code, with the same PAW files. A threshold shift is the vacuum step of a blank, which is the same stack with a layer of HfO₂, less this stack's.", "check_against_measurements": "This method missed its check: for six elements, differences between mean shifts were 0.32 V off, where 0.25 was allowed and predicting no change gives 0.44. That supports a large change's direction, and not its size. The other quantities are unchecked. No measured shift was compared for Lu. Measured with Ti alone, in other stacks: about +0.25 V for 1 nm of its oxide (Maeng et al., Applied Physics Letters 96, 082905, 2010).", "limits": "There is no silicon channel, gate metal or fixed charge, and the layer was put at the interface by hand. The potentials have no explicit long-range electrostatics. PET-MAD's energies favour large dipoles more than r²SCAN's do, so it probably exaggerates differences between layers. The slab's free faces can set its gap. The melt's height is fixed by an assumed volume for each oxide, which the added thickness mostly repeats.", "note": "This is one small glass. Its step scatters from glass to glass by 0.6 to 1.2 V, depending on the layer, so only the mean of many is a prediction. A state's shares are as the DFT code divides it among the atoms, and another division would give other shares.", "zero_of_the_shifts": "The blank only adds HfO₂ to HfO₂, which should shift nothing, yet its vacuum step lies 0.26 ± 0.05 V from that of the stack with no layer, for an unknown cause. So the zero of these shifts is unsure by about that much, and those from the blank were mostly more negative than the measured ones. This layer's mean shift is negative from the blank and positive from the stack with no layer, so the calculation doesn't show which way it moves a threshold.", "threshold_shift_of_all_cells_V": {"mean": -0.221, "standard_error": 0.071, "cells": 128, "mean_from_the_stack_with_no_layer": 0.044}, "r2SCAN": {"vacuum_step_hafnia_less_silica_eV": -2.369, "slab_gap_eV": 2.754, "highest_filled_state_shares": {"O": 0.91, "Si": 0.02, "Hf": 0.02, "Lu": 0.04, "Ti": 0.0}, "lowest_empty_state_shares": {"O": 0.21, "Si": 0.0, "Hf": 0.05, "Lu": 0.01, "Ti": 0.73}, "threshold_shift_V": 1.362, "largest_force_left_eV_per_angstrom": 0.083, "dopants": {"Lu": {"effective_coordination_number": 5.5, "oxygen_bond_angstrom": 2.212, "share_of_its_oxygens_on_Si": 0.44, "share_of_its_oxygens_on_Hf": 0.63}, "Ti": {"effective_coordination_number": 4.41, "oxygen_bond_angstrom": 1.89, "share_of_its_oxygens_on_Si": 0.3, "share_of_its_oxygens_on_Hf": 0.7}}, "Si_O_Si_bridges": 42, "oxygens_on_one_Si": 12, "O_O_bonds": 0}, "structure_from_the_learned_potentials": {"cell_angstrom": [10.5, 10.5, 29.0], "elements": "O Si O Si O O O O O O Si O Si O O O O Si O Si O O O Si O O Si O O O O Si Si Si O O Si O Si O O O O O O O Si Si Si O Si O Si Si O Si O O O O Si O Si Si O O O O O O Si O O Hf O O Hf Hf Hf Hf O Hf O O Hf O Hf Hf Hf Hf O Hf O O O Hf O O Hf Hf O O O O O O O O O O O Hf Hf O O O O O Hf O Hf Hf O Hf Hf O O O Hf O O O O O O O Hf O O O O O O O Lu O O O O Lu Ti O O Lu Ti O O O Lu O O O O Lu Lu", "tags": "011100111010010010100100011001100000111000110001110100000111101111111011211212222112122221111221122112222122121211212221211211122221121111121211111111111111111111111", "positions_angstrom": [[3.092, 1.121, 7.562], [9.684, 8.145, 11.834], [5.391, 5.846, 9.697], [6.159, 10.425, 10.268], [2.183, 6.984, 5.771], [3.866, 6.94, 7.811], [1.58, 2.291, 9.484], [10.002, 7.916, 10.24], [2.935, 1.328, 11.532], [9.058, 6.115, 8.48], [3.173, 10.345, 10.82], [5.565, 9.463, 7.403], [1.804, 0.98, 8.527], [0.442, 5.493, 10.323], [3.583, 2.873, 5.748], [0.832, 9.074, 6.409], [8.219, 8.7, 12.224], [8.568, 6.41, 6.969], [2.056, 10.268, 9.594], [7.041, 9.083, 7.965], [3.903, 4.361, 8.045], [2.004, 6.295, 12.479], [1.005, 6.893, 8.082], [4.42, 4.039, 6.531], [9.868, 6.897, 6.08], [5.58, 3.348, 19.381], [6.244, 5.078, 10.852], [9.535, 0.22, 5.401], [8.294, 2.97, 8.03], [8.91, 1.373, 12.883], [4.576, 10.426, 10.003], [8.001, 0.454, 5.934], [0.483, 0.132, 6.136], [3.167, 1.306, 5.957], [6.786, 10.088, 5.196], [8.024, 4.979, 6.347], [1.881, 5.466, 11.141], [9.785, 6.687, 12.553], [8.606, 5.578, 12.594], [7.524, 7.674, 7.211], [7.779, 2.079, 5.755], [0.487, 0.898, 7.583], [6.901, 9.13, 9.567], [9.19, 4.065, 12.588], [7.997, 10.326, 7.463], [5.934, 3.531, 6.737], [3.774, 6.914, 6.167], [7.722, 2.613, 9.531], [1.883, 2.456, 11.066], [0.213, 9.159, 12.58], [7.532, 3.424, 6.679], [3.052, 9.273, 11.981], [3.947, 5.738, 8.918], [5.308, 9.598, 5.806], [4.627, 8.132, 5.455], [0.841, 7.464, 6.558], [4.285, 0.281, 5.389], [6.891, 1.225, 9.657], [6.27, 10.286, 11.87], [7.826, 5.879, 14.006], [6.852, 9.19, 12.884], [4.343, 5.45, 5.703], [10.39, 6.616, 9.287], [2.443, 10.472, 15.937], [6.706, 3.711, 10.108], [0.578, 2.193, 12.062], [2.861, 6.045, 10.012], [3.881, 7.506, 14.844], [6.814, 9.868, 14.381], [1.712, 0.873, 5.324], [9.43, 2.573, 11.993], [7.647, 5.837, 11.302], [3.669, 3.101, 21.797], [8.512, 6.0, 16.01], [10.343, 2.917, 18.203], [8.87, 8.348, 23.752], [6.316, 8.084, 18.488], [10.166, 3.096, 23.38], [2.255, 8.349, 22.279], [4.918, 3.097, 23.382], [6.39, 10.097, 21.99], [6.392, 4.797, 18.118], [5.294, 3.058, 16.949], [8.919, 6.596, 21.794], [8.788, 9.935, 19.496], [8.869, 1.35, 23.752], [10.166, 6.596, 23.38], [10.168, 10.096, 23.381], [7.503, 1.347, 22.276], [1.123, 4.622, 18.279], [5.163, 6.213, 18.831], [3.701, 2.854, 19.716], [4.582, 8.621, 19.257], [8.918, 10.096, 21.795], [3.62, 8.35, 23.755], [2.624, 6.144, 15.879], [7.773, 3.244, 18.08], [3.62, 4.853, 23.756], [2.254, 4.85, 22.28], [3.413, 6.777, 19.653], [9.592, 0.888, 15.406], [0.81, 4.847, 23.802], [3.62, 1.35, 23.754], [8.87, 4.848, 23.753], [1.141, 6.599, 21.991], [2.288, 8.392, 20.152], [8.92, 3.097, 21.794], [6.063, 8.346, 23.8], [8.164, 1.37, 20.051], [6.392, 3.096, 21.991], [10.16, 6.093, 17.676], [4.918, 10.096, 23.381], [9.134, 2.412, 16.584], [10.342, 4.856, 19.936], [6.062, 1.346, 23.803], [7.703, 6.506, 18.077], [1.141, 3.097, 21.993], [1.141, 10.099, 21.992], [7.504, 4.847, 22.277], [6.052, 8.356, 16.478], [2.253, 1.348, 22.28], [9.171, 6.531, 19.579], [9.674, 10.249, 17.764], [7.503, 8.347, 22.277], [3.186, 10.114, 19.387], [6.557, 5.405, 16.187], [2.299, 9.994, 17.538], [3.669, 10.098, 21.796], [4.917, 6.596, 23.38], [6.39, 6.596, 21.99], [3.67, 6.6, 21.796], [7.724, 4.869, 20.08], [7.129, 9.914, 18.305], [0.812, 8.347, 23.804], [3.902, 4.804, 15.023], [2.407, 1.31, 20.187], [8.988, 3.259, 19.738], [2.626, 4.862, 20.061], [9.181, 4.135, 15.754], [0.812, 1.346, 23.804], [4.617, 1.039, 18.813], [6.062, 4.846, 23.802], [7.637, 8.198, 20.119], [4.008, 10.203, 15.502], [1.99, 8.129, 13.398], [2.087, 1.478, 15.475], [7.296, 1.405, 16.618], [1.109, 7.109, 15.289], [1.583, 4.473, 16.285], [3.26, 3.097, 16.071], [5.165, 8.874, 15.01], [9.057, 2.542, 10.431], [2.337, 3.937, 11.409], [8.076, 9.946, 16.177], [6.146, 1.891, 17.982], [9.01, 7.997, 16.014], [10.095, 8.27, 19.306], [1.376, 9.598, 15.098], [5.541, 5.822, 14.056], [2.394, 6.504, 17.901], [2.688, 3.241, 18.11], [5.818, 7.978, 13.312], [5.451, 4.89, 12.231], [0.215, 0.568, 13.689], [0.312, 8.318, 17.102]]}, "structure_after_r2SCAN": {"cell_angstrom": [10.5, 10.5, 29.0], "elements": "O Si O Si O O O O O O Si O Si O O O O Si O Si O O O Si O O Si O O O O Si Si Si O O Si O Si O O O O O O O Si Si Si O Si O Si Si O Si O O O O Si O Si Si O O O O O O Si O O Hf O O Hf Hf Hf Hf O Hf O O Hf O Hf Hf Hf Hf O Hf O O O Hf O O Hf Hf O O O O O O O O O O O Hf Hf O O O O O Hf O Hf Hf O Hf Hf O O O Hf O O O O O O O Hf O O O O O O O Lu O O O O Lu Ti O O Lu Ti O O O Lu O O O O Lu Lu", "tags": "011100111010010010100100011001100000111000110001110100000111101111111011211212222112122221111221122112222122121211212221211211122221121111121211111111111111111111111", "positions_angstrom": [[3.092, 1.121, 7.562], [9.615, 8.195, 11.716], [5.412, 5.861, 9.638], [6.094, 10.42, 10.205], [2.183, 6.984, 5.771], [3.866, 6.94, 7.811], [1.599, 2.291, 9.466], [9.985, 7.934, 10.151], [2.906, 1.242, 11.537], [9.058, 6.115, 8.48], [3.126, 10.27, 10.785], [5.565, 9.463, 7.403], [1.804, 0.98, 8.527], [0.463, 5.48, 10.3], [3.583, 2.873, 5.748], [0.832, 9.074, 6.409], [8.141, 8.696, 12.114], [8.568, 6.41, 6.969], [1.998, 10.245, 9.579], [7.041, 9.083, 7.965], [3.903, 4.361, 8.045], [1.986, 6.105, 12.525], [1.005, 6.893, 8.082], [4.42, 4.039, 6.531], [9.868, 6.897, 6.08], [5.468, 3.023, 19.114], [6.268, 5.073, 10.762], [9.535, 0.22, 5.401], [8.294, 2.97, 8.03], [8.939, 1.519, 13.007], [4.514, 10.349, 9.951], [8.001, 0.454, 5.934], [0.483, 0.132, 6.136], [3.167, 1.306, 5.957], [6.786, 10.088, 5.196], [8.024, 4.979, 6.347], [1.897, 5.384, 11.121], [9.78, 6.754, 12.457], [8.623, 5.613, 12.448], [7.524, 7.674, 7.211], [7.779, 2.079, 5.755], [0.487, 0.898, 7.583], [6.889, 9.129, 9.565], [9.271, 4.138, 12.401], [7.997, 10.326, 7.463], [5.934, 3.531, 6.737], [3.774, 6.914, 6.167], [7.696, 2.561, 9.494], [1.902, 2.403, 11.042], [0.15, 9.21, 12.44], [7.532, 3.424, 6.679], [3.002, 9.169, 11.92], [3.947, 5.738, 8.918], [5.308, 9.598, 5.806], [4.627, 8.132, 5.455], [0.841, 7.464, 6.558], [4.285, 0.281, 5.389], [6.768, 1.232, 9.563], [6.213, 10.321, 11.814], [7.808, 5.851, 13.842], [6.748, 9.136, 12.753], [4.343, 5.45, 5.703], [10.397, 6.601, 9.262], [2.364, 10.279, 15.779], [6.74, 3.707, 10.056], [0.575, 2.18, 11.994], [2.889, 6.039, 10.046], [3.727, 7.386, 14.654], [6.705, 9.735, 14.275], [1.712, 0.873, 5.324], [9.44, 2.591, 11.96], [7.647, 5.88, 11.182], [3.519, 2.77, 21.51], [8.457, 5.766, 15.814], [10.223, 2.629, 17.9], [8.719, 8.016, 23.465], [6.197, 7.741, 18.211], [10.016, 2.765, 23.093], [2.105, 8.017, 21.992], [4.768, 2.765, 23.095], [6.24, 9.765, 21.703], [6.241, 4.478, 17.799], [5.207, 2.77, 16.701], [8.768, 6.264, 21.507], [8.647, 9.607, 19.259], [8.719, 1.018, 23.465], [10.016, 6.264, 23.093], [10.017, 9.764, 23.094], [7.353, 1.015, 21.989], [1.012, 4.295, 17.985], [5.019, 5.891, 18.509], [3.576, 2.54, 19.417], [4.483, 8.285, 19.025], [8.768, 9.764, 21.508], [3.47, 8.018, 23.468], [2.47, 5.912, 15.578], [7.682, 3.001, 17.795], [3.47, 4.522, 23.469], [2.104, 4.518, 21.993], [3.294, 6.463, 19.354], [9.566, 0.598, 15.32], [0.66, 4.515, 23.515], [3.47, 1.018, 23.468], [8.72, 4.517, 23.466], [0.991, 6.267, 21.704], [2.164, 8.072, 19.87], [8.77, 2.766, 21.507], [5.913, 8.014, 23.513], [7.959, 1.065, 19.763], [6.241, 2.765, 21.704], [10.062, 5.782, 17.451], [4.767, 9.764, 23.094], [8.999, 2.218, 16.282], [10.223, 4.515, 19.673], [5.912, 1.015, 23.516], [7.581, 6.165, 17.829], [0.99, 2.766, 21.706], [0.991, 9.767, 21.705], [7.354, 4.515, 21.99], [5.924, 8.008, 16.212], [2.103, 1.017, 21.994], [9.043, 6.189, 19.33], [9.632, 9.932, 17.627], [7.353, 8.016, 21.99], [3.111, 9.798, 19.174], [6.495, 5.101, 15.903], [2.194, 9.764, 17.352], [3.519, 9.766, 21.51], [4.767, 6.264, 23.093], [6.24, 6.265, 21.703], [3.519, 6.268, 21.509], [7.595, 4.537, 19.835], [7.042, 9.558, 18.022], [0.662, 8.016, 23.517], [3.871, 4.645, 14.812], [2.288, 1.002, 19.915], [8.859, 2.945, 19.456], [2.491, 4.533, 19.762], [9.142, 3.926, 15.451], [0.662, 1.015, 23.517], [4.535, 0.709, 18.583], [5.912, 4.514, 23.515], [7.478, 7.857, 19.86], [3.952, 10.095, 15.408], [1.847, 8.016, 13.257], [1.961, 1.263, 15.229], [7.202, 1.131, 16.416], [0.938, 6.915, 15.108], [1.509, 4.206, 15.993], [3.238, 2.875, 15.741], [5.038, 8.716, 14.83], [8.993, 2.374, 10.432], [2.405, 3.869, 11.364], [8.045, 9.684, 15.988], [6.054, 1.583, 17.77], [8.932, 7.753, 15.912], [9.952, 7.925, 19.137], [1.325, 9.387, 14.944], [5.5, 5.74, 13.926], [2.27, 6.247, 17.614], [2.6, 2.919, 17.793], [5.711, 7.903, 13.108], [5.474, 4.808, 12.122], [0.263, 0.542, 13.622], [0.266, 8.045, 16.964]]}, "run_times": ["melt and quench of 2 cells with the learned potential PET-MAD, 64 runs (165 atoms): 2,186 to 5,502 s each on 4 vCPUs (AMD EPYC, Intel Xeon).", "r²SCAN relaxation, 128 runs (165 atoms): 105 to 862 s each on 16 vCPUs (AMD EPYC, Intel Xeon).", "HSE06 single point, 4 runs (165 atoms): 472 to 562 s each on 16 vCPUs (AMD EPYC)."]}